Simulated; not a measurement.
{"title": "A matched pair for the selective deposition of Ru: Ru(tmm)(CO)₃, with SiPh(OMe)₃ as the inhibitor, on Cu(111) and on SiO₂", "precursor": "Ru(tmm)(CO)₃ [tricarbonyl(trimethylenemethane)ruthenium]", "inhibitor": "SiPh(OMe)₃ [trimethoxy(phenyl)silane]", "co-reactant": "H₂ [hydrogen]", "series": ["Selective deposition: each precursor, after SiPh(OMe)₃ [trimethoxy(phenyl)silane], on two surfaces. The first is bare Cu(111), and the second is amorphous SiO₂ with 4.1 OH per nm²"], "method": "Plane-wave PAW DFT, on periodic slabs. Learned potentials quenched any glass and proposed the poses and paths, and r²SCAN+rVV10 refined the lowest, so it gives the structures, bond lengths and charges. The other functionals' energies are single points on those structures, with hybrids only where the slab has a gap. A lower pose or path may exist, and only a few sorts of first reaction were searched. On a layer those were up to three sorts at what is left of the surface, and one attack on the inhibitor.", "known_errors": "Such calculations failed our test of whether they predict a measured selectivity. A kinetic rule, which we fixed beforehand, turned their energies into a call of growth on one surface, on the other, or with no selectivity. It was right for 22 of 50 published cases (44%), where always saying “no selectivity” is right for 25. Of the 25 selective cases it got 6 and had 3 backwards, and it called 9 of the other 25 selective. Where all the functionals agreed it was right for 19 of 38. On 24 further cases it got 11, as does that same guess. This tests the slabs, the energies and that rule together, and says nothing of any one energy's accuracy. The simpler comparisons of rates that are given here weren't tested themselves, and neither they nor the methods' agreement should be read as a forecast of whether or where a film grows. Each surface is one small, ideal patch, which is taken to stay as it is. A rate is that of the most reactive site that was found, however scarce, so a face with few such sites can seem as reactive as one with many. Steps, grain boundaries, dirt, later reactions, the precursor's decomposition in the gas and the growth of nuclei are left out, so a ratio of first steps' rates isn't a film's selectivity. This method's transition states missed our check against measurements: r²SCAN+rVV10 put 18 of 19, mostly of small molecules on silicon and metals, lower against the gas than experiments do, and was off by 0.38 eV on average (76% of their mean size, or 3.7 decades in a rate at 250 °C), and rev-vdW-DF2 by 0.30 eV (59%). A second check judged r²SCAN+rVV10's mean errors by pass marks that we fixed beforehand. Its measurements are mostly of small molecules, and its desorptions mostly of weakly bound ones, near 200 K. The 55 free-energy barriers to desorption from metals were 22% off, mostly too high, which passes, but is no better than guessing one value for all (rev-vdW-DF2 was 30% off, mostly too low, and misses). Without Au and Ag r²SCAN+rVV10's error is 32%, which would miss. The 31 on bare oxides and graphite were 18% off, which passes (rev-vdW-DF2 was 29% off, and misses). The 20 prefactors of desorption were 1.5 decades off, mostly too high, which only just passes, but is no better than guessing one value for all. The 16 free-energy barriers to a first reaction on metals were 26% off, mostly too low, which misses (rev-vdW-DF2 was 26% off, mostly too low, and misses). The 14 free-energy barriers to a layer's decomposition on metals were 51% off, mostly too high, which misses, and is no better than guessing one value for all (rev-vdW-DF2 was 50% off, and misses). The worst was four times too high, in a perfect layer that left its fragments no free site, and 3 more layers gave no value. The 10 chances that a precursor reacts at a collision were 4.2 decades off, too high in 8, which misses, and is no better than guessing one value for all (rev-vdW-DF2 was 4.0 decades off, too high in 8, and misses). About half of those references are our estimates from the dose that saturates a face, whereas the calculation is for its best site. The 12 chances that H₂ or CH₄ reacts at a collision with a metal were 1.6 decades off, too high in 12, which passes (rev-vdW-DF2 was 1.0 decades off, too high in 10, and passes). The 43 full layers' densities were 27% off, which misses. On metals the outcome was right for 42 of 43 molecules that react on heating, and 18 of 27 that leave whole, which misses. Another 5 of its slowest cases hadn't ended. No rate was checked for a precursor of Mo, Ru or Hf, on a native oxide, or for any precursor on a layer. The SiO₂ slab isn't in its lowest form. The values here count from the slab as it was prepared, unless they say otherwise.", "definitions": "Energies are electronic ones, in eV, with no zero-point term. A binding energy, a top and a reaction energy count from the surface and the molecule apart, and are negative where they lie lower. A reaction's top is its highest saddle, or what stands in for one, and its products may lie higher still. Its barrier is that top above the whole molecule's bound state, as it's given. No barrier was searched between that state and the gas or a path's start, so the desorption barrier is taken as the binding's size. A reaction's values are those of the site where its path was followed, and its product may lie lower at another. A table of the fastest reaction's rates takes each method's own fastest at each temperature. But on a layer each reaction's way in from the gas was followed too, and gives the top where it's the harder step. A layer's loss counts from the intact layer, with any co-reactant apart. It's that of one of the better-held molecules, so a weaker one may go sooner, and the last ones later. A method that has no value for it is given r²SCAN+rVV10's in the fates. Those and the uptakes are a freshly dosed layer's, before any co-reactant. A star marks what is bound to the surface, and ·H a molecule or ligand that has taken up a hydrogen.", "rates": {"about": "Rates are by transition-state theory, from each named method's energies on r²SCAN+rVV10's structures, with a value for each temperature. The spread is the range of the methods' logarithms. rev-vdW-DF2 and optB88-vdW are close kin, so their agreement shows little. Gases are ideal, with their translation, rigid rotation, symmetry number and spin. Calculated vibrations are r²SCAN+rVV10's harmonic ones, of the whole molecule and of the surface's light atoms that it engages. A small imaginary one counts as real, and any under 50 cm⁻¹ is raised to that. Estimated vibrations come from a rule of ours, which turns a gas's rigid motions into soft vibrations and is fitted to calculated ones, so their prefactors are only typical ones. On 919 calculated states, most of them outside that fit, it misses the free energy's thermal part by 12% on average (about 13-fold in a rate at 280 °C), and by far more with bulky ligands, so it's shifted to match a like calculated state where there is one. For a bulky precursor that is bonded or reacting on an insulator's layer, that shift instead comes from fits of ours to how tightly its structure is held, made on about 4,000 calculated states. With each face left out in turn, they miss those states' thermal part by 5% on average (about threefold in a rate at 250 °C). They're less sure in the most crowded states, and at a top that is no saddle. Every site is taken to cover 0.2 nm², to match the calculated one, to ignore its neighbours and to trap each molecule that strikes it while it's empty. Desorption follows from that by detailed balance. “At once” marks a constant over kT/h, about 10¹³ s⁻¹, where this theory fails and no spread is given. A reaction's rate is how fast an unreacted site is converted for good, if that were its only reaction. A product can fall back until its by-product leaves, or until a further step uses it up, which is assumed to take a second. Only the time that a site spends unreacted is counted, unless a reaction's note says otherwise, so a rate can exceed that step's. A layer's group that leaves as a molecule counts as lost only once it's in the gas. An H atom that splits off an arriving molecule on a metal is assumed not to return. The rate includes the wait for a molecule, so it can't exceed the collisions, and methods that all reach that limit may still differ on the barrier. Tunnelling, other conformers and a weakly bound molecule's free gliding are left out, so the spread isn't the whole error. These are single steps on an ideal face, and not rates of growth.", "celsius": [150, 250, 350], "pressures_Pa": {"precursor": 10, "inhibitor": 100, "co-reactant": 100}}, "surfaces": {"Cu(111)": {"is": "bare Cu(111)", "work_function_eV": {"r²SCAN+rVV10": 4.93}}, "SiO₂": {"is": "amorphous SiO₂ with 4.1 OH per nm²", "note": "This is one patch of 1.5 nm² of one glass, whose sites differ from each other and from other patches'. It has strained small rings, and hollows about 5 Å deep.", "its_form_here": "These are the values of another form of the surface, 0.02 eV below the prepared one in r²SCAN+rVV10, to which it relaxed once a molecule was taken off.", "slab's_band_edges_from_the_vacuum_eV": {"r²SCAN+rVV10": {"highest_filled": -7.92, "lowest_empty": -1.73}, "HSE06-D3(BJ)": {"highest_filled": -8.86, "lowest_empty": -1.55}}}}, "precursor_on_the_clean_surfaces": {"Cu(111)": {"cell": "0.88 nm², 64 atoms before the gas, 4×4 k-points and 540 eV", "doubts": ["Some of these results are doubtful; see the notes after them."], "whole_molecule": {"held_by": "3 bonds between its C and the face's Cu and 3 bonds between its Ru and the face's Cu", "shortest_distances_Å": {"its C to the face's Cu": 1.97, "its Ru to the face's Cu": 2.8}, "its_most_stretched_bond": "Ru–C, by 7%", "bader_charge_of_the_bound_molecule_e": -0.49, "binding_energy_eV": {"r²SCAN+rVV10": -0.74, "rev-vdW-DF2": -0.19, "optB88-vdW": -0.2, "spread": "0.55 eV (74%)"}, "vibrations": "calculated", "desorption": {"log10_prefactor_per_second_at_250_C": 18.4, "log10_rate_constant_per_second": {"r²SCAN+rVV10": [10.4, 11.9, 12.9], "rev-vdW-DF2": ["at once", "at once", "at once"], "optB88-vdW": ["at once", "at once", "at once"]}}}, "fastest_reaction_by_r²SCAN+rVV10_at_250_C": {"equation": "Ru(tmm)(CO)₃ → Ru(tmm)(CO)₂* + CO*", "doubts": ["Its top is the highest structure on the lowest way through all that DFT's search calculated, and may be no true saddle.", "Some of these results are doubtful; see the notes after them."], "sort": "scission of its Ru–CO bond", "lengths_at_its_top_Å": {"Ru–C, parting": 2.1}, "bader_charge_of_the_gas's_atoms_at_its_end_e": -0.65, "reaction_energy_eV": {"r²SCAN+rVV10": -1.67, "rev-vdW-DF2": -1.08, "optB88-vdW": -1.12, "spread": "0.59 eV (35%)"}, "vibrations": "calculated", "log10_prefactor_per_second_at_250_C": 13.4, "notes_on_the_results": {"doubts": ["An approximate top stands in for its transition state, so its rate is rough. By r²SCAN+rVV10 at 250 °C its product mostly falls back, so its rate rests on the assumed further step, and would be higher if that is quicker, as when its parts move apart on the metal or one of them desorbs."]}}, "other_reactions": [{"equation": "Ru(tmm)(CO)₃ → Ru(CO)₃* + tmm*", "doubts": ["Some of these results are doubtful; see the notes after them."], "r²SCAN+rVV10": {"reaction_energy_eV": -1.66}, "notes_on_the_results": {"doubts": ["At 250 °C its product mostly falls back.", "One of its bonds parts where no saddle was located, so its saddle is that of another stage.", "Its saddle is very loose, or another motion's.", "On its path the molecule comes near its periodic image, so the values include that contact."]}}, {"equation": "Ru(tmm)(CO)₃ → C₇H₅O₃Ru* + H*, by C–H scission", "r²SCAN+rVV10": {"reaction_energy_eV": -0.54}}], "notes_on_the_results": {"doubts": ["It isn't taken as the bound molecule, as a reaction's path opens such a bond on its way. That can be easy, and a molecule that settles in that pose is held more firmly, and may face higher barriers, than is given."]}}, "SiO₂": {"cell": "1.45 nm², 101 atoms before the gas, 1×1 k-points and 540 eV", "whole_molecule": {"held_by": "1 hydrogen bond between its O and the face's H", "shortest_distances_Å": {"its O to the face's H": 2.04}, "bader_charge_of_the_bound_molecule_e": 0.04, "binding_energy_eV": {"r²SCAN+rVV10": -0.86, "rev-vdW-DF2": -0.73, "optB88-vdW": -1.06, "HSE06-D3(BJ)": -0.93, "ωB97M-V": -0.89, "spread": "0.33 eV (38%)"}, "vibrations": "calculated", "desorption": {"log10_prefactor_per_second_at_250_C": 17.6, "log10_rate_constant_per_second": {"r²SCAN+rVV10": [8.8, 10.5, 11.6], "rev-vdW-DF2": [10.3, 11.7, 12.7], "optB88-vdW": [6.3, 8.5, 9.9], "HSE06-D3(BJ)": [7.9, 9.8, 11.0], "ωB97M-V": [8.4, 10.2, 11.4], "spread": [4.0, 3.2, 2.8]}}}, "fastest_reaction_by_r²SCAN+rVV10_at_250_C": {"equation": "O–H* + Ru(tmm)(CO)₃ → O–Ru(CO)₃(tmm·H)*", "doubts": ["Some of these results are doubtful; see the notes after them."], "sort": "addition of the face's O–H to its tmm ligand and its Ru", "lengths_at_its_top_Å": {"O–H, parting": 1.51, "H–C, forming": 1.3, "Ru–O, forming": 3.41}, "bader_charge_of_the_gas's_atoms_at_its_end_e": 0.73, "reaction_energy_eV": {"r²SCAN+rVV10": -1.23, "rev-vdW-DF2": -1.05, "optB88-vdW": -1.39, "HSE06-D3(BJ)": -1.19, "ωB97M-V": -1.33, "spread": "0.34 eV (28%)"}, "vibrations": "calculated", "log10_prefactor_per_second_at_250_C": 12.0, "notes_on_the_results": {"doubts": ["By r²SCAN+rVV10 at 250 °C its product mostly falls back, so its rate rests on the assumed further step, and would be higher if that is quicker.", "Its reaction energy is that of a lower form of the product, to which no way was calculated."]}}, "other_reactions": [{"equation": "Ru(tmm)(CO)₃ → Ru(tmm)(CO)₂* + CO", "doubts": ["Some of these results are doubtful; see the notes after them."], "r²SCAN+rVV10": {"reaction_energy_with_the_by_product_in_the_gas_eV": 0.93}, "notes_on_the_results": {"doubts": ["Its saddle is very loose, or another motion's."]}}]}}, "inhibitor_on_the_clean_surfaces": {"Cu(111)": {"whole_molecule": {"held_by": "3 bonds between its C and the face's Cu", "shortest_distances_Å": {"its C to the face's Cu": 2.2}, "bader_charge_of_the_bound_molecule_e": -0.25, "binding_energy_eV": {"r²SCAN+rVV10": -1.53, "rev-vdW-DF2": -0.85, "optB88-vdW": -0.89, "spread": "0.68 eV (44%)"}, "vibrations": "calculated", "desorption": {"log10_prefactor_per_second_at_250_C": 19.3, "log10_rate_constant_per_second": {"r²SCAN+rVV10": [1.6, 5.0, 7.3], "rev-vdW-DF2": [9.7, 11.5, 12.8], "optB88-vdW": [9.2, 11.2, 12.4], "spread": [8.1, 6.5, 5.5]}}}, "fastest_reaction_by_r²SCAN+rVV10_at_250_C": {"equation": "SiPh(OMe)₃ → C₉H₁₃O₃Si* + H*, by C–H scission", "doubts": ["Some of these results are doubtful; see the notes after them."], "sort": "scission of one of its C–H bonds", "lengths_at_its_top_Å": {"C–H, parting": 1.68}, "bader_charge_of_the_gas's_atoms_at_its_end_e": -0.68, "reaction_energy_eV": {"r²SCAN+rVV10": -0.81, "rev-vdW-DF2": -0.14, "optB88-vdW": -0.25, "spread": "0.67 eV (83%)"}, "vibrations": "calculated", "log10_prefactor_per_second_at_250_C": 13.0, "notes_on_the_results": {"doubts": ["By r²SCAN+rVV10 at 250 °C its H could return within a second, so its rate holds only if that H is carried off."]}}, "other_reactions": [{"equation": "SiPh(OMe)₃ → SiPh(OMe)₂* + OMe*", "r²SCAN+rVV10": {"reaction_energy_eV": -0.8}, "notes_on_the_results": {"doubts": ["At 250 °C its product mostly falls back."]}}]}, "SiO₂": {"cell": "1.45 nm², 101 atoms before the gas, 1×1 k-points and 540 eV", "whole_molecule": {"held_by": "2 hydrogen bonds between its O and the face's H", "shortest_distances_Å": {"its O to the face's H": 1.67}, "bader_charge_of_the_bound_molecule_e": 0.09, "binding_energy_eV": {"r²SCAN+rVV10": -1.46, "rev-vdW-DF2": -1.38, "optB88-vdW": -1.76, "HSE06-D3(BJ)": -1.63, "ωB97M-V": -1.53, "spread": "0.38 eV (26%)"}, "vibrations": "calculated", "desorption": {"log10_prefactor_per_second_at_250_C": 20.0, "log10_rate_constant_per_second": {"r²SCAN+rVV10": [3.9, 7.0, 9.1], "rev-vdW-DF2": [4.9, 7.8, 9.7], "optB88-vdW": [0.3, 4.1, 6.6], "HSE06-D3(BJ)": [1.9, 5.4, 7.7], "ωB97M-V": [3.1, 6.3, 8.5], "spread": [4.6, 3.7, 3.1]}}}, "fastest_reaction_by_r²SCAN+rVV10_at_250_C": {"equation": "O–H* + SiPh(OMe)₃ → O–SiPh(OMe)₂* + MeOH", "sort": "exchange of its OMe with the face's O–H", "lengths_at_its_top_Å": {"O–H, parting": 1.34, "Si–O, parting": 1.77, "H–O, forming": 1.09, "Si–O, forming": 2.07}, "reaction_energy_with_the_by_product_in_the_gas_eV": {"r²SCAN+rVV10": -0.95, "rev-vdW-DF2": -0.85, "optB88-vdW": -1.18, "HSE06-D3(BJ)": -1.11, "ωB97M-V": -1.04, "spread": "0.33 eV (35%)"}, "desorption_barrier_of_the_by_product_eV": {"r²SCAN+rVV10": 0.52, "rev-vdW-DF2": 0.46, "optB88-vdW": 0.54, "HSE06-D3(BJ)": 0.49, "ωB97M-V": 0.49, "spread": "0.08 eV (15%)"}, "vibrations": "calculated", "log10_prefactor_per_second_at_250_C": 10.8}}}, "inhibitor_layers": {"Cu(111)": {"form": "a layer of SiC₉H₁₃O₃ from SiPh(OMe)₃, held by C–Cu and O–Cu bonds (SiPh(OMe)₃ → SiC₉H₁₃O₃* + ½ H₂)", "molecules_in_the_cell": 3, "molecules_per_nm2": 2.0, "height_Å": 6.5, "bonds_to_the_face": {"C–Cu": {"for_each_molecule": 2.0, "mean_Å": 2.15}, "O–Cu": {"for_each_molecule": 0.7, "mean_Å": 2.14}}, "share_of_the_face_hidden_from_above": 0.99, "widest_opening_from_above_Å": 0.5, "widest_opening_with_one_missing_Å": 3.1, "energy_of_adding_the_first_eV": {"r²SCAN+rVV10": -0.49, "rev-vdW-DF2": 0.03, "optB88-vdW": -0.14, "spread": "0.52 eV (106%)"}, "notes_on_the_results": {"doubts": ["By r²SCAN+rVV10 this form wouldn't be taken up in 100 s at 100 Pa and then stay for a second, between 100 and 300 °C, so the layer may not form.", "At 200 °C, with the inhibitor at 100 Pa and what it gives off at 0.1 Pa, this layer's free energy is about 1.2 eV a cell above that of the clean face, by r²SCAN+rVV10 and a lone molecule's thermal terms. So it would fill only with more of the inhibitor, or less of that gas."]}}, "SiO₂": {"form": "a layer of SiC₈H₁₁O₂ from SiPh(OMe)₃, held by Si–O bonds, in place of some of the face's H (SiPh(OMe)₃ + H* → SiC₈H₁₁O₂* + CH₄O)", "molecules_in_the_cell": 3, "molecules_per_nm2": 2.1, "height_Å": 5.2, "bonds_to_the_face": {"Si–O": {"for_each_molecule": 1.0, "mean_Å": 1.64}}, "hydrogen_bonds": {"the face's O–H to its O": {"for_each_molecule": 0.3, "mean_Å": 1.68}}, "share_of_the_face_hidden_from_above": 0.9, "widest_opening_from_above_Å": 2.0, "widest_opening_with_one_missing_Å": 5.1, "face's_protons_left_in_the_cell": {"O–H": 3}, "energy_of_adding_the_first_eV": {"r²SCAN+rVV10": -0.96, "rev-vdW-DF2": -0.93, "optB88-vdW": -1.13, "HSE06-D3(BJ)": -1.12, "ωB97M-V": -1.0, "spread": "0.20 eV (21%)"}, "loss_by_heat": {"equation": "C₈H₁₁O₂Si* + H* → C₆H₆ + C₂H₆O₂Si*", "doubts": ["Some of these results are doubtful; see the notes after them."], "reaction_energy_with_the_by_product_in_the_gas_eV": {"r²SCAN+rVV10": -0.49, "rev-vdW-DF2": -0.43, "optB88-vdW": -0.24, "HSE06-D3(BJ)": -0.34, "ωB97M-V": -0.43, "spread": "0.25 eV (51%)"}, "vibrations": "calculated", "log10_rate_per_molecule_per_second": {"r²SCAN+rVV10": [-8.0, -4.1, -1.4], "rev-vdW-DF2": [-7.3, -3.5, -1.0], "optB88-vdW": [-7.3, -3.5, -0.9], "HSE06-D3(BJ)": [-10.4, -6.0, -3.1], "ωB97M-V": [-9.1, -5.0, -2.2], "spread": [3.1, 2.5, 2.2]}, "notes_on_the_results": {"doubts": ["The layer is crowded, in that its weakest molecule gains 0.4 eV less than a lone one in r²SCAN+rVV10. Any one molecule's loss can relieve that, so a fast loss may only thin the layer."]}}, "loss_by_H₂": {"equation": "C₈H₁₁O₂Si* + H₂ → C₈H₁₂O₂Si + H*", "doubts": ["Some of these results are doubtful; see the notes after them."], "reaction_energy_with_the_by_product_in_the_gas_eV": {"r²SCAN+rVV10": 1.88, "rev-vdW-DF2": 1.71, "optB88-vdW": 2.15, "HSE06-D3(BJ)": 1.87, "ωB97M-V": 2.01, "spread": "0.44 eV (23%)"}, "vibrations": "calculated", "log10_rate_per_molecule_per_second": {"r²SCAN+rVV10": [-27.6, -21.7, -17.7], "rev-vdW-DF2": [-26.9, -21.1, -17.2], "optB88-vdW": [-28.2, -22.2, -18.1], "HSE06-D3(BJ)": [-27.4, -21.5, -17.6], "ωB97M-V": [-29.3, -23.1, -18.9], "spread": [2.4, 2.0, 1.7]}, "notes_on_the_results": {"doubts": ["The layer is crowded, in that its weakest molecule gains 0.4 eV less than a lone one in r²SCAN+rVV10. Any one molecule's loss can relieve that, so a fast loss may only thin the layer."]}}, "notes_on_the_results": {"doubts": ["By r²SCAN+rVV10 this form wouldn't be taken up in 100 s at 100 Pa and then stay for a second, between 100 and 300 °C, so the layer may not form."]}}}, "precursor_on_a_full_layer": {"Cu(111)": "It wasn't calculated, since this layer isn't shown to stay at any of these temperatures, by any of the methods.", "SiO₂": {"note": "These take the layer as given, though r²SCAN+rVV10 doesn't show it to stay at 150 or 250 or 350 °C.", "cell": "1.45 nm², with 164 atoms in the slab and its layer, 1×1 k-points and a cutoff of 540 eV", "whole_molecule": {"held_by": "no bond or hydrogen bond, going by distances", "shortest_distances_Å": {"its H to an inhibitor's H": 2.22}, "height_of_its_Ru_above_the_undisturbed_layer's_highest_heavy_atom_Å": 0.7, "bader_charge_of_the_bound_molecule_e": -0.01, "binding_energy_eV": {"r²SCAN+rVV10": -0.68, "rev-vdW-DF2": -0.58, "optB88-vdW": -0.84, "HSE06-D3(BJ)": -0.69, "ωB97M-V": -0.73, "spread": "0.26 eV (38%)"}, "vibrations": "estimated", "desorption": {"log10_prefactor_per_second_at_250_C": 17.6, "log10_rate_constant_per_second": {"r²SCAN+rVV10": [10.8, 12.1, 12.9], "rev-vdW-DF2": [12.0, "at once", "at once"], "optB88-vdW": [8.8, 10.5, 11.6], "HSE06-D3(BJ)": [10.7, 12.0, 12.9], "ωB97M-V": [10.2, 11.6, 12.5], "spread": [3.2, null, null]}}}, "fastest_reaction_by_r²SCAN+rVV10_at_250_C": {"equation": "[C₈H₁₁O₂Si]* + Ru(tmm)(CO)₃ → [C₈H₁₁O₂Si]Ru(tmm)(CO)₂* + CO, where the inhibitor's group is in square brackets", "doubts": ["Some of these results are doubtful; see the notes after them."], "sort": "an attack at a lone pair of the inhibitor's O", "lengths_at_its_top_Å": {"Ru–C, parting": 2.86, "Ru–O, forming": 2.73}, "reaction_energy_with_the_by_product_in_the_gas_eV": {"r²SCAN+rVV10": 1.02, "rev-vdW-DF2": 1.15, "optB88-vdW": 0.84, "HSE06-D3(BJ)": 1.1, "ωB97M-V": 0.7, "spread": "0.45 eV (44%)"}, "desorption_barrier_of_the_by_product_eV": "The products lie under 0.1 eV higher apart than where the path ended, which may be a strained state.", "vibrations": "estimated", "log10_prefactor_per_second_at_250_C": 13.3, "notes_on_the_results": {"doubts": ["Its saddle wasn't followed down to the reactants and the products."]}}, "other_reactions": [{"equation": "O–H* + Ru(tmm)(CO)₃ → O–Ru(CO)₃(tmm·H)*", "notes_on_the_results": {"doubts": ["At 250 °C its product mostly falls back."]}}, {"equation": "Ru(tmm)(CO)₃ → Ru(tmm)(CO)₂* + CO", "r²SCAN+rVV10": {"reaction_energy_with_the_by_product_in_the_gas_eV": 1.62}}]}}, "precursor_on_a_layer_with_one_molecule_missing": {"Cu(111)": "It wasn't calculated, since this layer isn't shown to stay at any of these temperatures, by any of the methods.", "SiO₂": {"note": "These take the layer as given, though r²SCAN+rVV10 doesn't show it to stay at 150 or 250 or 350 °C.", "cell": "1.45 nm², with 143 atoms in the slab and its layer, 1×1 k-points and a cutoff of 540 eV", "whole_molecule": {"held_by": "no bond or hydrogen bond, going by distances", "shortest_distances_Å": {"its H to the face's O": 2.55}, "height_of_its_Ru_above_the_undisturbed_layer's_highest_heavy_atom_Å": -1.7, "bader_charge_of_the_bound_molecule_e": -0.02, "binding_energy_eV": {"r²SCAN+rVV10": -0.78, "rev-vdW-DF2": -0.68, "optB88-vdW": -0.99, "HSE06-D3(BJ)": -0.83, "ωB97M-V": -0.83, "spread": "0.31 eV (40%)"}, "vibrations": "estimated", "desorption": {"log10_prefactor_per_second_at_250_C": 17.6, "log10_rate_constant_per_second": {"r²SCAN+rVV10": [9.6, 11.1, 12.1], "rev-vdW-DF2": [10.7, 12.1, 12.9], "optB88-vdW": [7.1, 9.1, 10.4], "HSE06-D3(BJ)": [8.9, 10.6, 11.7], "ωB97M-V": [9.0, 10.7, 11.8], "spread": [3.6, 3.0, 2.5]}}}, "other_reactions": [{"equation": "Ru(tmm)(CO)₃ → Ru(tmm)(CO)₂* + CO", "doubts": ["Some of these results are doubtful; see the notes after them."], "r²SCAN+rVV10": {"reaction_energy_with_the_by_product_in_the_gas_eV": 0.81}, "notes_on_the_results": {"doubts": ["Its saddle wasn't followed down to the reactants and the products.", "The search met a form of the layer that lies 0.41 eV below the one that it was given, and its energies count from that."]}}, {"equation": "[C₈H₁₁O₂Si]* + Ru(tmm)(CO)₃ → [C₈H₁₁O₂Si]Ru(tmm)(CO)₂* + CO, where the inhibitor's group is in square brackets", "doubts": ["Its by-product was started where a simple model of dispersion holds it well, so it may bind more strongly elsewhere on the surface.", "Some of these results are doubtful; see the notes after them."], "r²SCAN+rVV10": {"reaction_energy_with_the_by_product_in_the_gas_eV": 1.32}, "notes_on_the_results": {"doubts": ["Its saddle wasn't followed down to the reactants and the products.", "The search met a form of the layer that lies 0.41 eV below the one that it was given, and its energies count from that."]}}], "notes_on_the_results": {"doubts": ["The search met a form of the layer that lies 0.41 eV below the one that it was given, and its energies count from that."]}}}, "comparison": {"about": "These are calculated steps on ideal slabs, and no forecast of whether or where a film grows, even where the methods agree. A rule that we built on such steps called 22 of 50 published cases of selective deposition rightly (44%), where always saying “no selectivity” gets 25. What follows comes from the same states as the rates above. The precursor's uptake is how often an empty site gains it for at least a second. Where the bound molecule stays that long, every collision is assumed to count, less any that a calculated saddle before that state turns back. Otherwise it's the collisions times the chance of its likeliest reaction that leaves its central atom there. It has a range where a product can fall back or carry that atom off, or where the whole molecule, if it ignored its neighbours, would fill most sites but leaves within a second, as the further step that uses that state up takes a second or no time. Where r²SCAN+rVV10 has a by-product leave within that second, its calculated exit is the further step, and gives no range. By our own criterion the inhibitor stays where a lone molecule takes the layer's form within 100 s at 100 Pa, and then can't return to the gas within a second. A form that loses an H to a metal, or an acidic one to a bare metallic nitride's N or a metal's adsorbed O (whose hop to the metal is assumed), stays instead unless it's over 0.2 eV uphill in free energy, with that H adsorbed or gone as H₂ at 0.1 Pa, and always where we lack the H's energy. The layer is then taken to be complete, unless heat removes one of its molecules, or takes one over the top of a scission on a metal (other than a β hydrogen's), within a second, which may only thin it, and the precursor then has no rate. Nor has it where a form that wouldn't last crosses such a top, or loses one of two fragments other than H, sooner than it returns to the gas. Otherwise, where no form stays the surface is taken to be clean, though a few molecules may still break there, and where only another form does, whose layer wasn't calculated, the precursor has no rate. A layer is full by our own cut-off on what a further molecule gains, and a missing molecule's site is as it was before the inhibitor came. Further bonds, cross-links and reactions of a molecule's leftover ligands are left out, and only a few sorts of loss were searched. A form that has given off a by-product is assumed not to return, though on a hydroxylated oxide it might, by taking a neighbouring OH's proton.", "the_inhibitor's_fate": {"Cu(111)": {"r²SCAN+rVV10": ["doesn't stay", "doesn't stay", "doesn't stay"], "rev-vdW-DF2": ["doesn't stay", "doesn't stay", "doesn't stay"], "optB88-vdW": ["doesn't stay", "doesn't stay", "doesn't stay"]}, "SiO₂": {"r²SCAN+rVV10": ["reacts too slowly to stay", "reacts too slowly to stay", "reacts too slowly to stay"], "rev-vdW-DF2": ["reacts too slowly to stay", "reacts too slowly to stay", "reacts too slowly to stay"], "optB88-vdW": ["reacts too slowly to stay", "stays", "stays"], "HSE06-D3(BJ)": ["reacts too slowly to stay", "reacts too slowly to stay", "reacts too slowly to stay"], "ωB97M-V": ["reacts too slowly to stay", "reacts too slowly to stay", "reacts too slowly to stay"]}}, "log10_of_the_precursor's_uptake_on_Cu(111)_over_that_on_SiO₂": {"without the inhibitor": {"r²SCAN+rVV10": [7.6, "6.5 to 7.9", "3.9 to 9.3"], "rev-vdW-DF2": [3.4, "0.8 to 5.2", "-0.6 to 6.7"], "optB88-vdW": ["-0.6 to 1.2", "-2.1 to 2.9", "-3.6 to 4.7"], "spread": [8.2, 8.6, 7.5]}}, "at_250_C": {"the inhibitor": "By r²SCAN+rVV10, on Cu(111) the inhibitor doesn't stay, and on SiO₂ it reacts too slowly to stay. On SiO₂ the inhibitor would react in about 10^3.4 s, so a longer dose or a slightly lower barrier would leave some of it. By optB88-vdW, on SiO₂ it stays.", "without the inhibitor": "By r²SCAN+rVV10, on Cu(111) the precursor is taken up by reacting (Ru(tmm)(CO)₃ → Ru(tmm)(CO)₂* + CO*), at very roughly 10^3 s⁻¹, or at about 10^4 s⁻¹ if the product of another path (Ru(tmm)(CO)₃ → Ru(CO)₃* + tmm*), which can fall back, is used up at once. On Cu(111) the top is approximate, so the rate is rough. On SiO₂ the precursor is taken up by reacting (O–H* + Ru(tmm)(CO)₃ → O–Ru(CO)₃(tmm·H)*), at about 10^-4 s⁻¹. Its calculated uptake is at least tenfold faster on Cu(111) by r²SCAN+rVV10, but left undecided between the two by rev-vdW-DF2 and optB88-vdW."}}, "run_times": {"about": "Measured hours of all the calculations that this pair draws on, most of which other records share. A card is a GPU.", "programs": ["dft", "dft", "PET-MAD-S 1.6.0", "dft-python", "simple-dftd3 1.7"], "r²SCAN+rVV10": {"core_hours": 2315.04, "card_hours": 0.31}, "rev-vdW-DF2": {"core_hours": 163.83}, "optB88-vdW": {"core_hours": 127.7}, "HSE06-D3(BJ)": {"core_hours": 79.74, "card_hours": 0.06}, "ωB97M-V": {"core_hours": 319.1, "card_hours": 0.19}, "searches, and other runs": {"core_hours": 940.27, "card_hours": 0.26}}}